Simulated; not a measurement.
{"formula": "Mg2SiO4", "space_group": "Pnma", "property": "the elastic constants, and the bulk, shear and Young's moduli, in a hybrid", "method": {"name": "small strains in a hybrid, starting from the crystal as relaxed in B3LYP", "program": "dft", "run_in": "B3LYP", "as_run": ["The DFT code strained the relaxed crystal in B3LYP. Its stresses are corrected for a coarse k-mesh by runs of r²SCAN."], "in_general": "The crystal is strained slightly along each independent direction, in the hybrid that relaxed it and its own magnetic order. Each cell's atoms are relaxed on a coarse k-mesh, and r²SCAN's change of stress on a fine one corrects for that, except in a magnetic or correlated insulator, or where a strain nearly closes r²SCAN's gap. The moduli are Hill's means at 0 K. The DFT code relaxes the crystal and each strained cell's atoms, and gives the stresses. Our own scripts combine them and fit the constants."}, "notes": ["The DFT code strained the relaxed crystal in B3LYP. Its stresses are corrected for a coarse k-mesh by runs of r²SCAN."], "values": {"bulk_modulus_in_GPa": 125, "shear_modulus_in_GPa": 78, "Young's_modulus_in_GPa": 193}, "structure": {"cell": {"a": 10.273, "b": 6.01, "c": 4.774}, "sites": [["Mg", "4a", 0, 0, 0], ["Mg", "4c", 0.2221, 0.25, 0.4918], ["Si", "4c", 0.4061, 0.25, 0.9263], ["O", "4c", 0.0522, 0.25, 0.7218], ["O", "4c", 0.4086, 0.25, 0.2652], ["O", "8d", 0.1625, 0.5335, 0.2782]], "relaxed_in": "B3LYP", "starting_structure": "a measured one from the Crystallography Open Database"}, "notes_on_the_results": {"notes": ["Elastic constants in GPa (atoms relaxed under strains of about 1%, x along a and y in the plane of a and b): C₁₁ = 195, C₁₂ = 70.0, C₁₃ = 61.4, C₂₂ = 233, C₂₃ = 64.7, C₃₃ = 322, C₄₄ = 77.8, C₅₅ = 76.0, C₆₆ = 59.2.", "A polycrystal, by Hill's mean: bulk modulus 125 GPa, shear modulus 77.6 GPa, Young's modulus 193 GPa, Poisson's ratio 0.24.", "Held at the hybrid's lattice and not its own, and with its atoms relaxed, r²SCAN gives a bulk modulus of 121 GPa and a shear modulus of 79.4 GPa."]}, "run_times": {"this_calculation": ["r²SCAN relaxation in a fixed cell for the elastic constants, 7 runs (28 atoms, 64 k-points): from 12 s to 21 s (both of those: 4 steps) on 16 vCPUs, summing to 1.9 min.", "B3LYP relaxation in a fixed cell for the elastic constants, 6 runs (28 atoms, 18 k-points): from 15 s (3 steps) to 28 s (4 steps) on 16 vCPUs, summing to 2.3 min.", "r²SCAN single point for the elastic constants, 12 runs (28 atoms): from 5 s (18 k-points) to 29 s (64 k-points) on 4 vCPUs, summing to 2.6 min.", "Together these used 78 vCPU-minutes."]}}